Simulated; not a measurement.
{"material": "amorphous Ti₀.₆P₀.₄O₂.₂ on GaN", "family": "amorphous insulators on GaN and silicon carbide", "design": {"channel": "GaN", "host": "Ti", "guest": "P", "share": 0.4, "nitrogen": 0}, "what": "one periodic stack of amorphous Ti₀.₆P₀.₄O₂.₂ and GaN(0001), with two interfaces", "formula": "Ga120Ti21H18N120O86P14", "method": "Quenched from the melt with the learned potential PET-MAD, and partly relaxed in r²SCAN with the channel's inner planes held. The barriers use this stack's line-up, HSE06 edges for the channel, and dielectric-dependent PBE0 edges for the vibrating glass. The channel is two mirrored halves, whose backs are capped with hydrogen and face each other across a gap.", "check_against_measurements": {"summary": "Barriers for holes were compared with 18 photoemission values from three groups, mostly of simple oxides on GaN. A change of insulator within one group's values was 0.63 eV off, against 1.03 eV for predicting no change, but among the metal oxides alone it was hardly better than predicting no change. Barriers for electrons failed the same check (1.6 eV off, no better than no change), and oxynitrides, the interface's own dipole and the other properties are unchecked.", "properties": {"barrier for holes": {"bar": "missed, with an error in a change of 0.63 eV, where 0.5 was allowed and predicting no change gives 1.03", "least_change_taken_as_resolved": "0.65 eV"}}, "failed": {"barrier for electrons": "an error in a change of 1.63 eV, against a bar of 0.50 and 1.60 for predicting no change"}}, "known_limit": "Against 12 measured cases on GaN and SiC, ten of this method's conduction edges were within about 0.8 eV, as often high as low. MgO's was about 3 eV too low, and that of an oxide of Al and Ti 1.5 eV too high. So a change in the barrier for electrons between insulators was no better than predicting none.", "caveats": ["By our own rule, a cell is partly crystallised if its cations' strongest Bragg peak is over half a perfect crystal's. Glassy ones have 0.15 to 0.4 of it, and some lie between.", "The hybrid's gaps of these glasses can miss those of real films by about 2 eV either way. Silica's is 9.9 eV against a measured 8.9 (Afanas'ev and Stesmans, 2000), and MgO's barriers on GaN are 2.3 eV for holes and 0.1 for electrons, against a measured 1.2 and 2.8 (Supardan and colleagues, 2019)."], "against_photoemission": "This very pair wasn't compared. In the check's TiO₂ on GaN, the insulator's conduction edge over the channel's valence edge is 0.53 eV above one group's measured value, and the barrier for holes is 0.34 eV above one group's measured value. This design may miss by another amount.", "quench_ps": 13.8, "partly_crystallised": false, "strongest_bragg_peak_of_the_cations": 0.222, "barriers_ev": {"electrons": 1.251, "holes": 1.514}, "r2scan_gap_at_one_k_point_ev": 2.08, "largest_force_left_ev_angstrom": 0.116, "structure_from_learned_potential": {"lattice_angstrom": [[9.567, 5.524, 0.0], [-9.567, 5.524, 0.0], [0.0, 0.0, 46.85]], "sites_fractional": [["Ga", 0.9912, 0.496, 0.6], ["Ga", 0.1651, 0.8331, 0.5992], ["Ga", 0.0022, 0.0059, 0.5987], ["Ga", 0.1673, 0.3351, 0.597], ["Ga", 0.3357, 0.668, 0.5988], ["Ga", 0.3286, 0.1674, 0.5986], ["Ga", 0.4987, 0.5009, 0.5982], ["Ga", 0.6659, 0.8364, 0.5975], ["Ga", 0.4978, 0.0004, 0.6004], ["Ga", 0.6629, 0.3357, 0.599], ["Ga", 0.8353, 0.6743, 0.5993], ["Ga", 0.8291, 0.1674, 0.5981], ["N", 0.1632, 0.6627, 0.5868], ["N", 0.3323, 0.0016, 0.586], ["N", 0.1661, 0.1685, 0.5834], ["N", 0.3333, 0.5015, 0.5844], ["N", 0.4987, 0.837, 0.5846], ["N", 0.4956, 0.3329, 0.5852], ["N", 0.6673, 0.6692, 0.585], ["N", 0.834, 0.0025, 0.5852], ["N", 0.661, 0.1682, 0.585], ["N", 0.829, 0.5047, 0.5854], ["N", 0.0023, 0.8386, 0.5853], ["N", 0.9983, 0.3332, 0.5854], ["Ga", 0.1661, 0.6656, 0.5443], ["Ga", 0.3337, 0.0004, 0.544], ["Ga", 0.1667, 0.1666, 0.5428], ["Ga", 0.3336, 0.5003, 0.5432], ["Ga", 0.4997, 0.8342, 0.5434], ["Ga", 0.4994, 0.333, 0.5436], ["Ga", 0.6672, 0.6669, 0.5435], ["Ga", 0.8339, 0.0005, 0.5435], ["Ga", 0.6651, 0.1665, 0.5436], ["Ga", 0.8326, 0.5008, 0.5438], ["Ga", 0.0005, 0.8342, 0.5436], ["Ga", 0.9998, 0.3334, 0.5436], ["N", 0.0, 0.5, 0.5298], ["N", 0.1667, 0.8333, 0.5298], ["N", 0.0, 0.0, 0.5298], ["N", 0.1667, 0.3333, 0.5298], ["N", 0.3333, 0.6667, 0.5298], ["N", 0.3333, 0.1667, 0.5298], ["N", 0.5, 0.5, 0.5298], ["N", 0.6667, 0.8333, 0.5298], ["N", 0.5, 0.0, 0.5298], ["N", 0.6667, 0.3333, 0.5298], ["N", 0.8333, 0.6667, 0.5298], ["N", 0.8333, 0.1667, 0.5298], ["Ga", 0.0, 0.5, 0.488], ["Ga", 0.1667, 0.8333, 0.488], ["Ga", 0.0, 0.0, 0.488], ["Ga", 0.1667, 0.3333, 0.488], ["Ga", 0.3333, 0.6667, 0.488], ["Ga", 0.3333, 0.1667, 0.488], ["Ga", 0.5, 0.5, 0.488], ["Ga", 0.6667, 0.8333, 0.488], ["Ga", 0.5, 0.0, 0.488], ["Ga", 0.6667, 0.3333, 0.488], ["Ga", 0.8333, 0.6667, 0.488], ["Ga", 0.8333, 0.1667, 0.488], ["N", 0.1667, 0.6667, 0.4743], ["N", 0.3333, 1.0, 0.4743], ["N", 0.1667, 0.1667, 0.4743], ["N", 0.3333, 0.5, 0.4743], ["N", 0.5, 0.8333, 0.4743], ["N", 0.5, 0.3333, 0.4743], ["N", 0.6667, 0.6667, 0.4743], ["N", 0.8333, 1.0, 0.4743], ["N", 0.6667, 0.1667, 0.4743], ["N", 0.8333, 0.5, 0.4743], ["N", 0.0, 0.8333, 0.4743], ["N", 1.0, 0.3333, 0.4743], ["Ga", 0.1667, 0.6667, 0.4326], ["Ga", 0.3333, 1.0, 0.4326], ["Ga", 0.1667, 0.1667, 0.4326], ["Ga", 0.3333, 0.5, 0.4326], ["Ga", 0.5, 0.8333, 0.4326], ["Ga", 0.5, 0.3333, 0.4326], ["Ga", 0.6667, 0.6667, 0.4326], ["Ga", 0.8333, 1.0, 0.4326], ["Ga", 0.6667, 0.1667, 0.4326], ["Ga", 0.8333, 0.5, 0.4326], ["Ga", 0.0, 0.8333, 0.4326], ["Ga", 1.0, 0.3333, 0.4326], ["N", 0.0, 0.5, 0.4189], ["N", 0.1667, 0.8333, 0.4189], ["N", 0.0, 0.0, 0.4189], ["N", 0.1667, 0.3333, 0.4189], ["N", 0.3333, 0.6667, 0.4189], ["N", 0.3333, 0.1667, 0.4189], ["N", 0.5, 0.5, 0.4189], ["N", 0.6667, 0.8333, 0.4189], ["N", 0.5, 0.0, 0.4189], ["N", 0.6667, 0.3333, 0.4189], ["N", 0.8333, 0.6667, 0.4189], ["N", 0.8333, 0.1667, 0.4189], ["Ga", 0.0, 0.5, 0.3771], ["Ga", 0.1667, 0.8333, 0.3771], ["Ga", 0.0, 0.0, 0.3771], ["Ga", 0.1667, 0.3333, 0.3771], ["Ga", 0.3333, 0.6667, 0.3771], ["Ga", 0.3333, 0.1667, 0.3771], ["Ga", 0.5, 0.5, 0.3771], ["Ga", 0.6667, 0.8333, 0.3771], ["Ga", 0.5, 0.0, 0.3771], ["Ga", 0.6667, 0.3333, 0.3771], ["Ga", 0.8333, 0.6667, 0.3771], ["Ga", 0.8333, 0.1667, 0.3771], ["N", 0.1667, 0.6667, 0.3635], ["N", 0.3333, 1.0, 0.3635], ["N", 0.1667, 0.1667, 0.3635], ["N", 0.3333, 0.5, 0.3635], ["N", 0.5, 0.8333, 0.3635], ["N", 0.5, 0.3333, 0.3635], ["N", 0.6667, 0.6667, 0.3635], ["N", 0.8333, 1.0, 0.3635], ["N", 0.6667, 0.1667, 0.3635], ["N", 0.8333, 0.5, 0.3635], ["N", 0.0, 0.8333, 0.3635], ["N", 1.0, 0.3333, 0.3635], ["H", 0.3333, 1.0, 0.3417], ["H", 0.1667, 0.1667, 0.3417], ["H", 0.3333, 0.5, 0.3417], ["H", 0.5, 0.8333, 0.3417], ["H", 0.6667, 0.6667, 0.3417], ["H", 0.6667, 0.1667, 0.3417], ["H", 0.8333, 0.5, 0.3417], ["H", 0.0, 0.8333, 0.3417], ["H", 1.0, 0.3333, 0.3417], ["Ga", 0.9955, 0.5063, 0.9993], ["Ga", 0.1658, 0.8369, 0.0016], ["Ga", 0.0011, 0.9992, 0.0013], ["Ga", 0.1601, 0.3284, 0.9962], ["Ga", 0.3279, 0.668, 0.9984], ["Ga", 0.3344, 0.169, 0.0009], ["Ga", 0.4989, 0.497, 0.9994], ["Ga", 0.6652, 0.8341, 0.0009], ["Ga", 0.5015, 0.0001, 0.9998], ["Ga", 0.6606, 0.3264, 0.0039], ["Ga", 0.8314, 0.6694, 0.0027], ["Ga", 0.83, 0.1641, 0.0012], ["N", 0.1623, 0.6666, 0.0138], ["N", 0.3362, 0.002, 0.0137], ["N", 0.1666, 0.1706, 0.0136], ["N", 0.3283, 0.4983, 0.0102], ["N", 0.4948, 0.8292, 0.0136], ["N", 0.4965, 0.3334, 0.0155], ["N", 0.6622, 0.6663, 0.0135], ["N", 0.8351, 0.9994, 0.0143], ["N", 0.6655, 0.1624, 0.0157], ["N", 0.8286, 0.4986, 0.0138], ["N", 0.9991, 0.833, 0.0155], ["N", 0.9981, 0.3377, 0.0111], ["Ga", 0.1664, 0.6666, 0.0554], ["Ga", 0.3346, 0.0007, 0.0554], ["Ga", 0.167, 0.168, 0.0552], ["Ga", 0.3322, 0.4995, 0.0539], ["Ga", 0.4989, 0.8326, 0.0552], ["Ga", 0.4989, 0.3333, 0.0563], ["Ga", 0.6655, 0.6665, 0.0555], ["Ga", 0.8338, 0.9997, 0.0557], ["Ga", 0.6662, 0.1651, 0.0564], ["Ga", 0.8334, 0.4999, 0.0558], ["Ga", 0.0005, 0.8338, 0.0564], ["Ga", 0.0004, 0.3342, 0.0544], ["N", 0.0, 0.5, 0.0691], ["N", 0.1667, 0.8333, 0.0691], ["N", 0.0, 0.0, 0.0691], ["N", 0.1667, 0.3333, 0.0691], ["N", 0.3333, 0.6667, 0.0691], ["N", 0.3333, 0.1667, 0.0691], ["N", 0.5, 0.5, 0.0691], ["N", 0.6667, 0.8333, 0.0691], ["N", 0.5, 0.0, 0.0691], ["N", 0.6667, 0.3333, 0.0691], ["N", 0.8333, 0.6667, 0.0691], ["N", 0.8333, 0.1667, 0.0691], ["Ga", 0.0, 0.5, 0.1109], ["Ga", 0.1667, 0.8333, 0.1109], ["Ga", 0.0, 0.0, 0.1109], ["Ga", 0.1667, 0.3333, 0.1109], ["Ga", 0.3333, 0.6667, 0.1109], ["Ga", 0.3333, 0.1667, 0.1109], ["Ga", 0.5, 0.5, 0.1109], ["Ga", 0.6667, 0.8333, 0.1109], ["Ga", 0.5, 0.0, 0.1109], ["Ga", 0.6667, 0.3333, 0.1109], ["Ga", 0.8333, 0.6667, 0.1109], ["Ga", 0.8333, 0.1667, 0.1109], ["N", 0.1667, 0.6667, 0.1245], ["N", 0.3333, 1.0, 0.1245], ["N", 0.1667, 0.1667, 0.1245], ["N", 0.3333, 0.5, 0.1245], ["N", 0.5, 0.8333, 0.1245], ["N", 0.5, 0.3333, 0.1245], ["N", 0.6667, 0.6667, 0.1245], ["N", 0.8333, 1.0, 0.1245], ["N", 0.6667, 0.1667, 0.1245], ["N", 0.8333, 0.5, 0.1245], ["N", 0.0, 0.8333, 0.1245], ["N", 1.0, 0.3333, 0.1245], ["Ga", 0.1667, 0.6667, 0.1663], ["Ga", 0.3333, 1.0, 0.1663], ["Ga", 0.1667, 0.1667, 0.1663], ["Ga", 0.3333, 0.5, 0.1663], ["Ga", 0.5, 0.8333, 0.1663], ["Ga", 0.5, 0.3333, 0.1663], ["Ga", 0.6667, 0.6667, 0.1663], ["Ga", 0.8333, 1.0, 0.1663], ["Ga", 0.6667, 0.1667, 0.1663], ["Ga", 0.8333, 0.5, 0.1663], ["Ga", 0.0, 0.8333, 0.1663], ["Ga", 1.0, 0.3333, 0.1663], ["N", 0.0, 0.5, 0.18], ["N", 0.1667, 0.8333, 0.18], ["N", 0.0, 0.0, 0.18], ["N", 0.1667, 0.3333, 0.18], ["N", 0.3333, 0.6667, 0.18], ["N", 0.3333, 0.1667, 0.18], ["N", 0.5, 0.5, 0.18], ["N", 0.6667, 0.8333, 0.18], ["N", 0.5, 0.0, 0.18], ["N", 0.6667, 0.3333, 0.18], ["N", 0.8333, 0.6667, 0.18], ["N", 0.8333, 0.1667, 0.18], ["Ga", 0.0, 0.5, 0.2217], ["Ga", 0.1667, 0.8333, 0.2217], ["Ga", 0.0, 0.0, 0.2217], ["Ga", 0.1667, 0.3333, 0.2217], ["Ga", 0.3333, 0.6667, 0.2217], ["Ga", 0.3333, 0.1667, 0.2217], ["Ga", 0.5, 0.5, 0.2217], ["Ga", 0.6667, 0.8333, 0.2217], ["Ga", 0.5, 0.0, 0.2217], ["Ga", 0.6667, 0.3333, 0.2217], ["Ga", 0.8333, 0.6667, 0.2217], ["Ga", 0.8333, 0.1667, 0.2217], ["N", 0.1667, 0.6667, 0.2354], ["N", 0.3333, 1.0, 0.2354], ["N", 0.1667, 0.1667, 0.2354], ["N", 0.3333, 0.5, 0.2354], ["N", 0.5, 0.8333, 0.2354], ["N", 0.5, 0.3333, 0.2354], ["N", 0.6667, 0.6667, 0.2354], ["N", 0.8333, 1.0, 0.2354], ["N", 0.6667, 0.1667, 0.2354], ["N", 0.8333, 0.5, 0.2354], ["N", 0.0, 0.8333, 0.2354], ["N", 1.0, 0.3333, 0.2354], ["H", 0.3333, 1.0, 0.2572], ["H", 0.1667, 0.1667, 0.2572], ["H", 0.3333, 0.5, 0.2572], ["H", 0.5, 0.8333, 0.2572], ["H", 0.6667, 0.6667, 0.2572], ["H", 0.6667, 0.1667, 0.2572], ["H", 0.8333, 0.5, 0.2572], ["H", 0.0, 0.8333, 0.2572], ["H", 1.0, 0.3333, 0.2572], ["P", 0.242, 0.0156, 0.7231], ["Ti", 0.7457, 0.4758, 0.842], ["O", 0.9432, 0.6327, 0.8318], ["O", 0.5037, 0.6701, 0.8208], ["O", 0.2929, 0.1633, 0.6383], ["O", 0.0452, 0.998, 0.9637], ["O", 0.1121, 0.291, 0.957], ["O", 0.7323, 0.4004, 0.6891], ["O", 0.0055, 0.4172, 0.8116], ["O", 0.3799, 0.8585, 0.873], ["O", 0.7542, 0.4871, 0.9311], ["Ti", 0.1835, 0.7217, 0.9381], ["O", 0.4904, 0.2697, 0.9068], ["Ti", 0.486, 0.0589, 0.7564], ["O", 0.8781, 0.7316, 0.6375], ["O", 0.3603, 0.6136, 0.8681], ["Ti", 0.0791, 0.6101, 0.8143], ["O", 0.6377, 0.3297, 0.6386], ["O", 0.777, 0.1534, 0.6358], ["O", 0.6229, 0.1557, 0.8879], ["O", 0.6222, 0.2797, 0.9663], ["O", 0.2741, 0.9212, 0.9145], ["P", 0.6506, 0.88, 0.75], ["O", 0.247, 0.8926, 0.7423], ["O", 0.1077, 0.3404, 0.8511], ["Ti", 0.3154, 0.9038, 0.663], ["O", 0.2079, 0.3962, 0.9094], ["P", 0.8866, 0.6104, 0.9424], ["O", 0.5633, 0.8301, 0.6852], ["O", 0.6574, 0.5753, 0.8359], ["O", 0.708, 0.5678, 0.7276], ["O", 0.1406, 0.6149, 0.9042], ["Ti", 0.7906, 0.1341, 0.8883], ["O", 0.1803, 0.8297, 0.6383], ["O", 0.4273, 0.0041, 0.7879], ["Ti", 0.1926, 0.4983, 0.8788], ["O", 0.577, 0.3125, 0.8563], ["O", 0.9589, 0.2119, 0.9118], ["P", 0.6986, 0.3711, 0.7758], ["O", 0.9092, 0.1651, 0.8176], ["O", 0.3091, 0.7751, 0.6881], ["O", 0.6837, 0.0001, 0.9184], ["O", 0.6886, 0.9305, 0.7808], ["O", 0.1095, 0.0188, 0.7279], ["O", 0.3769, 0.1332, 0.736], ["O", 0.7309, 0.3785, 0.8081], ["P", 0.2927, 0.9223, 0.8815], ["O", 0.9831, 0.7059, 0.9186], ["O", 0.8493, 0.6915, 0.9635], ["O", 0.9194, 0.4408, 0.6358], ["O", 0.2764, 0.6871, 0.7413], ["Ti", 0.5765, 0.5433, 0.7512], ["O", 0.1884, 0.3216, 0.6361], ["P", 0.525, 0.2092, 0.8807], ["O", 0.9227, 0.8631, 0.6851], ["Ti", 0.6731, 0.0093, 0.6639], ["Ti", 0.562, 0.3579, 0.9426], ["O", 0.6946, 0.6386, 0.6749], ["O", 0.5329, 0.9874, 0.9609], ["O", 0.9493, 0.3133, 0.6794], ["Ti", 0.7977, 0.3101, 0.6597], ["O", 0.1455, 0.8489, 0.8687], ["O", 0.5711, 0.3919, 0.7718], ["O", 0.556, 0.9368, 0.7379], ["Ti", 0.5269, 0.6802, 0.6556], ["O", 0.3349, 0.1636, 0.961], ["O", 0.8265, 0.4858, 0.761], ["O", 0.5259, 0.5165, 0.6374], ["O", 0.9185, 0.6408, 0.6837], ["O", 0.7913, 0.0231, 0.8636], ["O", 0.8351, 0.0331, 0.6809], ["O", 0.265, 0.9927, 0.6918], ["O", 0.4773, 0.9736, 0.6405], ["O", 0.8299, 0.5228, 0.8773], ["O", 0.1602, 0.4158, 0.7108], ["O", 0.3961, 0.429, 0.7369], ["Ti", 0.0143, 0.6475, 0.8762], ["O", 0.7856, 0.9194, 0.7338], ["P", 0.1687, 0.183, 0.6487], ["O", 0.2842, 0.6765, 0.9598], ["O", 0.5743, 0.9369, 0.8316], ["P", 0.6698, 0.9943, 0.9506], ["P", 0.1048, 0.2586, 0.9246], ["O", 0.5144, 0.4673, 0.9612], ["Ti", 0.8545, 0.5224, 0.7183], ["O", 0.659, 0.2267, 0.7639], ["P", 0.9996, 0.3287, 0.7102], ["Ti", 0.7445, 0.9841, 0.8215], ["Ti", 0.416, 0.7321, 0.7099], ["P", 0.6448, 0.6805, 0.816], ["O", 0.9897, 0.5674, 0.9585], ["O", 0.4073, 0.5772, 0.6909], ["O", 0.0417, 0.6736, 0.7274], ["Ti", 0.9337, 0.017, 0.7074], ["O", 0.8642, 0.2904, 0.8574], ["O", 0.0951, 0.5669, 0.8556], ["O", 0.6625, 0.8383, 0.6367], ["O", 0.4462, 0.3506, 0.6852], ["O", 0.2727, 0.722, 0.8201], ["O", 0.6705, 0.8625, 0.9619], ["O", 0.6581, 0.1345, 0.6826], ["P", 0.1647, 0.7259, 0.7469], ["Ti", 0.4182, 0.7634, 0.841], ["O", 0.1122, 0.6923, 0.7777], ["O", 0.3814, 0.6612, 0.6364], ["Ti", 0.1862, 0.0286, 0.9423], ["O", 0.5511, 0.7198, 0.7442], ["O", 0.3735, 0.0817, 0.8716], ["Ti", 0.3153, 0.3902, 0.703], ["O", 0.9328, 0.4013, 0.7259], ["O", 0.1645, 0.1963, 0.6813], ["O", 0.9668, 0.19, 0.7244], ["O", 0.7965, 0.1278, 0.9629], ["O", 0.7637, 0.8266, 0.8253], ["P", 0.9718, 0.3024, 0.8347], ["O", 0.1504, 0.1499, 0.9182], ["Ti", 0.6003, 0.4331, 0.6657], ["O", 0.6662, 0.6534, 0.7853], ["O", 0.032, 0.0575, 0.6374], ["O", 0.1779, 0.8566, 0.9623], ["P", 0.8576, 0.7233, 0.6701]]}, "structure_after_r2scan": {"lattice_angstrom": [[9.567, 5.524, 0.0], [-9.567, 5.524, 0.0], [0.0, 0.0, 46.85]], "sites_fractional": [["Ga", 0.9931, 0.4956, 0.6], ["Ga", 0.1672, 0.8327, 0.5996], ["Ga", 0.0039, 0.0055, 0.5987], ["Ga", 0.1691, 0.3343, 0.5973], ["Ga", 0.3378, 0.667, 0.5991], ["Ga", 0.3301, 0.1667, 0.5985], ["Ga", 0.5009, 0.5003, 0.5986], ["Ga", 0.6675, 0.8355, 0.5976], ["Ga", 0.4993, 0.9995, 0.6006], ["Ga", 0.6647, 0.3352, 0.5991], ["Ga", 0.8371, 0.6738, 0.5995], ["Ga", 0.831, 0.1669, 0.598], ["N", 0.1653, 0.6625, 0.587], ["N", 0.3339, 0.0009, 0.5861], ["N", 0.1677, 0.1681, 0.5833], ["N", 0.3354, 0.5006, 0.5846], ["N", 0.5003, 0.8363, 0.5848], ["N", 0.4974, 0.3324, 0.5854], ["N", 0.669, 0.6687, 0.5851], ["N", 0.8357, 0.0019, 0.5852], ["N", 0.6628, 0.1677, 0.5852], ["N", 0.8307, 0.5042, 0.5855], ["N", 0.0042, 0.8383, 0.5855], ["N", 0.0002, 0.3328, 0.5854], ["Ga", 0.1664, 0.6657, 0.5444], ["Ga", 0.3339, 0.0003, 0.5441], ["Ga", 0.1669, 0.1667, 0.5428], ["Ga", 0.3339, 0.5002, 0.5433], ["Ga", 0.4999, 0.8342, 0.5435], ["Ga", 0.4996, 0.3331, 0.5437], ["Ga", 0.6674, 0.6668, 0.5436], ["Ga", 0.834, 0.0004, 0.5435], ["Ga", 0.6652, 0.1664, 0.5437], ["Ga", 0.8328, 0.5008, 0.5439], ["Ga", 0.0008, 0.8342, 0.5438], ["Ga", 0.0001, 0.3334, 0.5437], ["N", 0.0, 0.5, 0.5298], ["N", 0.1667, 0.8333, 0.5298], ["N", 0.0, 0.0, 0.5298], ["N", 0.1667, 0.3333, 0.5298], ["N", 0.3333, 0.6667, 0.5298], ["N", 0.3333, 0.1667, 0.5298], ["N", 0.5, 0.5, 0.5298], ["N", 0.6667, 0.8333, 0.5298], ["N", 0.5, 0.0, 0.5298], ["N", 0.6667, 0.3333, 0.5298], ["N", 0.8333, 0.6667, 0.5298], ["N", 0.8333, 0.1667, 0.5298], ["Ga", 0.0, 0.5, 0.488], ["Ga", 0.1667, 0.8333, 0.488], ["Ga", 0.0, 0.0, 0.488], ["Ga", 0.1667, 0.3333, 0.488], ["Ga", 0.3333, 0.6667, 0.488], ["Ga", 0.3333, 0.1667, 0.488], ["Ga", 0.5, 0.5, 0.488], ["Ga", 0.6667, 0.8333, 0.488], ["Ga", 0.5, 0.0, 0.488], ["Ga", 0.6667, 0.3333, 0.488], ["Ga", 0.8333, 0.6667, 0.488], ["Ga", 0.8333, 0.1667, 0.488], ["N", 0.1667, 0.6667, 0.4743], ["N", 0.3333, 1.0, 0.4743], ["N", 0.1667, 0.1667, 0.4743], ["N", 0.3333, 0.5, 0.4743], ["N", 0.5, 0.8333, 0.4743], ["N", 0.5, 0.3333, 0.4743], ["N", 0.6667, 0.6667, 0.4743], ["N", 0.8333, 1.0, 0.4743], ["N", 0.6667, 0.1667, 0.4743], ["N", 0.8333, 0.5, 0.4743], ["N", 0.0, 0.8333, 0.4743], ["N", 1.0, 0.3333, 0.4743], ["Ga", 0.1667, 0.6667, 0.4326], ["Ga", 0.3333, 1.0, 0.4326], ["Ga", 0.1667, 0.1667, 0.4326], ["Ga", 0.3333, 0.5, 0.4326], ["Ga", 0.5, 0.8333, 0.4326], ["Ga", 0.5, 0.3333, 0.4326], ["Ga", 0.6667, 0.6667, 0.4326], ["Ga", 0.8333, 1.0, 0.4326], ["Ga", 0.6667, 0.1667, 0.4326], ["Ga", 0.8333, 0.5, 0.4326], ["Ga", 0.0, 0.8333, 0.4326], ["Ga", 1.0, 0.3333, 0.4326], ["N", 0.0, 0.5, 0.4189], ["N", 0.1667, 0.8333, 0.4189], ["N", 0.0, 0.0, 0.4189], ["N", 0.1667, 0.3333, 0.4189], ["N", 0.3333, 0.6667, 0.4189], ["N", 0.3333, 0.1667, 0.4189], ["N", 0.5, 0.5, 0.4189], ["N", 0.6667, 0.8333, 0.4189], ["N", 0.5, 0.0, 0.4189], ["N", 0.6667, 0.3333, 0.4189], ["N", 0.8333, 0.6667, 0.4189], ["N", 0.8333, 0.1667, 0.4189], ["Ga", 0.0, 0.5, 0.3771], ["Ga", 0.1667, 0.8333, 0.3771], ["Ga", 0.0, 0.0, 0.3771], ["Ga", 0.1667, 0.3333, 0.3771], ["Ga", 0.3333, 0.6667, 0.3771], ["Ga", 0.3333, 0.1667, 0.3771], ["Ga", 0.5, 0.5, 0.3771], ["Ga", 0.6667, 0.8333, 0.3771], ["Ga", 0.5, 0.0, 0.3771], ["Ga", 0.6667, 0.3333, 0.3771], ["Ga", 0.8333, 0.6667, 0.3771], ["Ga", 0.8333, 0.1667, 0.3771], ["N", 0.1667, 0.6667, 0.3635], ["N", 0.3333, 1.0, 0.3635], ["N", 0.1667, 0.1667, 0.3635], ["N", 0.3333, 0.5, 0.3635], ["N", 0.5, 0.8333, 0.3635], ["N", 0.5, 0.3333, 0.3635], ["N", 0.6667, 0.6667, 0.3635], ["N", 0.8333, 1.0, 0.3635], ["N", 0.6667, 0.1667, 0.3635], ["N", 0.8333, 0.5, 0.3635], ["N", 0.0, 0.8333, 0.3635], ["N", 1.0, 0.3333, 0.3635], ["H", 0.3333, 1.0, 0.3417], ["H", 0.1667, 0.1667, 0.3417], ["H", 0.3333, 0.5, 0.3417], ["H", 0.5, 0.8333, 0.3417], ["H", 0.6667, 0.6667, 0.3417], ["H", 0.6667, 0.1667, 0.3417], ["H", 0.8333, 0.5, 0.3417], ["H", 0.0, 0.8333, 0.3417], ["H", 1.0, 0.3333, 0.3417], ["Ga", 0.9965, 0.5057, 0.9991], ["Ga", 0.1667, 0.836, 0.0012], ["Ga", 0.0016, 0.9987, 0.0011], ["Ga", 0.1612, 0.3276, 0.9964], ["Ga", 0.3292, 0.6674, 0.9983], ["Ga", 0.3343, 0.1673, 0.0008], ["Ga", 0.5002, 0.496, 0.9987], ["Ga", 0.6663, 0.8338, 0.0007], ["Ga", 0.5028, 0.9993, 0.9992], ["Ga", 0.6609, 0.3256, 0.0033], ["Ga", 0.8331, 0.6692, 0.0022], ["Ga", 0.831, 0.1638, 0.0009], ["N", 0.1634, 0.6661, 0.0136], ["N", 0.3374, 0.0008, 0.0136], ["N", 0.1672, 0.1696, 0.0136], ["N", 0.3297, 0.4975, 0.0102], ["N", 0.4961, 0.8291, 0.0136], ["N", 0.497, 0.3325, 0.0152], ["N", 0.6637, 0.6657, 0.0132], ["N", 0.8359, 0.9992, 0.0144], ["N", 0.6661, 0.1619, 0.0154], ["N", 0.8294, 0.4981, 0.0136], ["N", 0.0003, 0.8326, 0.0153], ["N", 0.9991, 0.3371, 0.0111], ["Ga", 0.1665, 0.6667, 0.0552], ["Ga", 0.3348, 0.0005, 0.0553], ["Ga", 0.167, 0.1678, 0.0551], ["Ga", 0.3325, 0.4994, 0.0538], ["Ga", 0.499, 0.8328, 0.0551], ["Ga", 0.499, 0.3333, 0.056], ["Ga", 0.6656, 0.6664, 0.0553], ["Ga", 0.8339, 0.9998, 0.0556], ["Ga", 0.6661, 0.1651, 0.0562], ["Ga", 0.8334, 0.4998, 0.0556], ["Ga", 0.0005, 0.8338, 0.0562], ["Ga", 0.0004, 0.3342, 0.0544], ["N", 0.0, 0.5, 0.0691], ["N", 0.1667, 0.8333, 0.0691], ["N", 0.0, 0.0, 0.0691], ["N", 0.1667, 0.3333, 0.0691], ["N", 0.3333, 0.6667, 0.0691], ["N", 0.3333, 0.1667, 0.0691], ["N", 0.5, 0.5, 0.0691], ["N", 0.6667, 0.8333, 0.0691], ["N", 0.5, 0.0, 0.0691], ["N", 0.6667, 0.3333, 0.0691], ["N", 0.8333, 0.6667, 0.0691], ["N", 0.8333, 0.1667, 0.0691], ["Ga", 0.0, 0.5, 0.1109], ["Ga", 0.1667, 0.8333, 0.1109], ["Ga", 0.0, 0.0, 0.1109], ["Ga", 0.1667, 0.3333, 0.1109], ["Ga", 0.3333, 0.6667, 0.1109], ["Ga", 0.3333, 0.1667, 0.1109], ["Ga", 0.5, 0.5, 0.1109], ["Ga", 0.6667, 0.8333, 0.1109], ["Ga", 0.5, 0.0, 0.1109], ["Ga", 0.6667, 0.3333, 0.1109], ["Ga", 0.8333, 0.6667, 0.1109], ["Ga", 0.8333, 0.1667, 0.1109], ["N", 0.1667, 0.6667, 0.1245], ["N", 0.3333, 1.0, 0.1245], ["N", 0.1667, 0.1667, 0.1245], ["N", 0.3333, 0.5, 0.1245], ["N", 0.5, 0.8333, 0.1245], ["N", 0.5, 0.3333, 0.1245], ["N", 0.6667, 0.6667, 0.1245], ["N", 0.8333, 1.0, 0.1245], ["N", 0.6667, 0.1667, 0.1245], ["N", 0.8333, 0.5, 0.1245], ["N", 0.0, 0.8333, 0.1245], ["N", 1.0, 0.3333, 0.1245], ["Ga", 0.1667, 0.6667, 0.1663], ["Ga", 0.3333, 1.0, 0.1663], ["Ga", 0.1667, 0.1667, 0.1663], ["Ga", 0.3333, 0.5, 0.1663], ["Ga", 0.5, 0.8333, 0.1663], ["Ga", 0.5, 0.3333, 0.1663], ["Ga", 0.6667, 0.6667, 0.1663], ["Ga", 0.8333, 1.0, 0.1663], ["Ga", 0.6667, 0.1667, 0.1663], ["Ga", 0.8333, 0.5, 0.1663], ["Ga", 0.0, 0.8333, 0.1663], ["Ga", 1.0, 0.3333, 0.1663], ["N", 0.0, 0.5, 0.18], ["N", 0.1667, 0.8333, 0.18], ["N", 0.0, 0.0, 0.18], ["N", 0.1667, 0.3333, 0.18], ["N", 0.3333, 0.6667, 0.18], ["N", 0.3333, 0.1667, 0.18], ["N", 0.5, 0.5, 0.18], ["N", 0.6667, 0.8333, 0.18], ["N", 0.5, 0.0, 0.18], ["N", 0.6667, 0.3333, 0.18], ["N", 0.8333, 0.6667, 0.18], ["N", 0.8333, 0.1667, 0.18], ["Ga", 0.0, 0.5, 0.2217], ["Ga", 0.1667, 0.8333, 0.2217], ["Ga", 0.0, 0.0, 0.2217], ["Ga", 0.1667, 0.3333, 0.2217], ["Ga", 0.3333, 0.6667, 0.2217], ["Ga", 0.3333, 0.1667, 0.2217], ["Ga", 0.5, 0.5, 0.2217], ["Ga", 0.6667, 0.8333, 0.2217], ["Ga", 0.5, 0.0, 0.2217], ["Ga", 0.6667, 0.3333, 0.2217], ["Ga", 0.8333, 0.6667, 0.2217], ["Ga", 0.8333, 0.1667, 0.2217], ["N", 0.1667, 0.6667, 0.2354], ["N", 0.3333, 1.0, 0.2354], ["N", 0.1667, 0.1667, 0.2354], ["N", 0.3333, 0.5, 0.2354], ["N", 0.5, 0.8333, 0.2354], ["N", 0.5, 0.3333, 0.2354], ["N", 0.6667, 0.6667, 0.2354], ["N", 0.8333, 1.0, 0.2354], ["N", 0.6667, 0.1667, 0.2354], ["N", 0.8333, 0.5, 0.2354], ["N", 0.0, 0.8333, 0.2354], ["N", 1.0, 0.3333, 0.2354], ["H", 0.3333, 1.0, 0.2572], ["H", 0.1667, 0.1667, 0.2572], ["H", 0.3333, 0.5, 0.2572], ["H", 0.5, 0.8333, 0.2572], ["H", 0.6667, 0.6667, 0.2572], ["H", 0.6667, 0.1667, 0.2572], ["H", 0.8333, 0.5, 0.2572], ["H", 0.0, 0.8333, 0.2572], ["H", 1.0, 0.3333, 0.2572], ["P", 0.2519, 0.0157, 0.7237], ["Ti", 0.7583, 0.4711, 0.8421], ["O", 0.9548, 0.6284, 0.8324], ["O", 0.5183, 0.6662, 0.8215], ["O", 0.2969, 0.1629, 0.6382], ["O", 0.0416, 0.9925, 0.9636], ["O", 0.1161, 0.2877, 0.9573], ["O", 0.7402, 0.3994, 0.6894], ["O", 0.0189, 0.4154, 0.8118], ["O", 0.3918, 0.8556, 0.8733], ["O", 0.7614, 0.4874, 0.9303], ["Ti", 0.1924, 0.7227, 0.9377], ["O", 0.4951, 0.2668, 0.9067], ["Ti", 0.4922, 0.0541, 0.7571], ["O", 0.8837, 0.726, 0.6377], ["O", 0.3735, 0.6095, 0.8687], ["Ti", 0.0928, 0.6079, 0.8148], ["O", 0.6441, 0.3301, 0.6388], ["O", 0.7823, 0.1524, 0.6358], ["O", 0.6322, 0.1566, 0.888], ["O", 0.6248, 0.2809, 0.9656], ["O", 0.2824, 0.9165, 0.9144], ["P", 0.6592, 0.8762, 0.7504], ["O", 0.2585, 0.8913, 0.7425], ["O", 0.1201, 0.3388, 0.8515], ["Ti", 0.3216, 0.902, 0.6634], ["O", 0.2186, 0.3942, 0.9103], ["P", 0.8938, 0.6091, 0.9423], ["O", 0.5695, 0.8299, 0.6853], ["O", 0.6753, 0.5757, 0.8366], ["O", 0.7159, 0.565, 0.7283], ["O", 0.1494, 0.6121, 0.9047], ["Ti", 0.7992, 0.1337, 0.8882], ["O", 0.1872, 0.8298, 0.6385], ["O", 0.4345, 0.9994, 0.7888], ["Ti", 0.2052, 0.4959, 0.8791], ["O", 0.5839, 0.3105, 0.8563], ["O", 0.9668, 0.2163, 0.9118], ["P", 0.707, 0.3669, 0.7762], ["O", 0.9235, 0.1631, 0.8177], ["O", 0.3149, 0.771, 0.688], ["O", 0.6889, 0.9975, 0.9182], ["O", 0.7001, 0.9276, 0.7811], ["O", 0.1183, 0.0159, 0.7284], ["O", 0.3854, 0.1324, 0.7371], ["O", 0.7427, 0.3741, 0.8085], ["P", 0.3033, 0.9183, 0.8815], ["O", 0.991, 0.7042, 0.9186], ["O", 0.8542, 0.6891, 0.9631], ["O", 0.9246, 0.4406, 0.636], ["O", 0.2807, 0.6815, 0.7415], ["Ti", 0.5858, 0.5411, 0.7521], ["O", 0.1912, 0.3198, 0.6363], ["P", 0.5326, 0.2077, 0.8806], ["O", 0.9315, 0.862, 0.6847], ["Ti", 0.679, 0.0075, 0.6641], ["Ti", 0.5712, 0.3632, 0.9415], ["O", 0.7033, 0.6368, 0.6754], ["O", 0.5361, 0.9875, 0.9603], ["O", 0.9571, 0.3119, 0.6793], ["Ti", 0.8047, 0.3087, 0.6598], ["O", 0.1576, 0.8446, 0.8681], ["O", 0.5809, 0.39, 0.7729], ["O", 0.562, 0.9311, 0.7386], ["Ti", 0.5319, 0.6781, 0.6558], ["O", 0.3308, 0.1563, 0.9613], ["O", 0.8351, 0.4805, 0.7613], ["O", 0.533, 0.517, 0.6376], ["O", 0.9282, 0.6395, 0.6841], ["O", 0.8045, 0.023, 0.8642], ["O", 0.8434, 0.0323, 0.6804], ["O", 0.2782, 0.9954, 0.6924], ["O", 0.4817, 0.9718, 0.6406], ["O", 0.8431, 0.5113, 0.8775], ["O", 0.1694, 0.4154, 0.7103], ["O", 0.4048, 0.4278, 0.7375], ["Ti", 0.0243, 0.6429, 0.8763], ["O", 0.7927, 0.9182, 0.7334], ["P", 0.1725, 0.1813, 0.6488], ["O", 0.2907, 0.6765, 0.9597], ["O", 0.5877, 0.9337, 0.8318], ["P", 0.6734, 0.9939, 0.9502], ["P", 0.1106, 0.2574, 0.9249], ["O", 0.5175, 0.4669, 0.9606], ["Ti", 0.8634, 0.5209, 0.719], ["O", 0.6651, 0.2222, 0.7643], ["P", 0.0089, 0.3277, 0.71], ["Ti", 0.7577, 0.9822, 0.8214], ["Ti", 0.4228, 0.731, 0.7103], ["P", 0.6603, 0.6795, 0.8166], ["O", 0.9935, 0.5636, 0.9584], ["O", 0.4177, 0.5771, 0.6913], ["O", 0.0478, 0.6751, 0.7287], ["Ti", 0.9411, 0.0159, 0.7069], ["O", 0.875, 0.2877, 0.8571], ["O", 0.1094, 0.5653, 0.856], ["O", 0.667, 0.8371, 0.6368], ["O", 0.4522, 0.3485, 0.6853], ["O", 0.2882, 0.7169, 0.82], ["O", 0.6733, 0.8621, 0.9618], ["O", 0.6636, 0.1339, 0.6824], ["P", 0.1731, 0.7252, 0.7477], ["Ti", 0.4322, 0.7601, 0.8415], ["O", 0.1235, 0.6938, 0.7787], ["O", 0.3873, 0.6599, 0.6364], ["Ti", 0.184, 0.0236, 0.9426], ["O", 0.5609, 0.7162, 0.7449], ["O", 0.383, 0.0776, 0.8714], ["Ti", 0.3256, 0.3899, 0.7036], ["O", 0.9433, 0.4016, 0.7257], ["O", 0.1682, 0.1927, 0.6814], ["O", 0.9755, 0.1892, 0.7241], ["O", 0.7994, 0.128, 0.9626], ["O", 0.7786, 0.8264, 0.8258], ["P", 0.9845, 0.2999, 0.8349], ["O", 0.1508, 0.1452, 0.9181], ["Ti", 0.6089, 0.4324, 0.6663], ["O", 0.682, 0.6529, 0.786], ["O", 0.0362, 0.0559, 0.6373], ["O", 0.1778, 0.8531, 0.962], ["P", 0.8661, 0.7207, 0.6703]]}, "definitions": "The barrier for holes is the channel's valence edge less the insulator's, and that for electrons is the insulator's conduction edge less the channel's. By our own rule, the glass's valence edge passes over one filled level for every 20 anions, which in oxides usually puts it 0.2 to 0.7 eV under the highest, and with nitrogen can put it further. Its conduction edge passes over up to as many empty levels that are spread over fewer than ten atoms.", "run_times": ["r²SCAN and HSE06 on the channel's crystal (4 atoms): 11 s on 16 vCPUs (Intel Xeon).", "melt, quench and vibrations of the glass with PET-MAD, 6 runs (112 atoms): 2,794 to 4,199 s each on 4 vCPUs (AMD EPYC).", "r²SCAN relaxation of the glass in the DFT code, 6 runs (112 atoms): 216 to 617 s each on 16 vCPUs (AMD EPYC, Intel Xeon).", "levels of the glass in the DFT code, once with HSE06 and twice with dielectric-dependent PBE0, 6 runs (112 atoms): 343 to 1,052 s each on 16 vCPUs (AMD EPYC, Intel Xeon).", "melt and quench of the insulator on the channel with PET-MAD, 10 runs (289 atoms): 825 to 2,296 s each on 16 vCPUs (AMD EPYC, Intel Xeon).", "r²SCAN relaxation of the stack in the DFT code, 10 runs (379 atoms): 388 to 949 s each on 16 vCPUs (AMD EPYC, Intel Xeon)."]}